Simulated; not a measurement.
{"formula": "Y2Rh4Ga3", "space_group": "Cmce", "property": "electric field gradients and quadrupole couplings", "method": {"name": "r²SCAN", "program": "dft", "known_error": "In our tests on 74 crystals, 83 quadrupole couplings of various elements lay typically 10% from the measured ones, and within 25% four times in five, though small ones can be far off."}, "notes": ["The gradients are for atoms at rest. Vzz is the tensor's principal value of largest size. A coupling is the size of eQVzz/h, for the isotope's tabulated quadrupole moment Q (Stone, IAEA, INDC(NDS)-0833, 2021). A site's number counts its element's sites in the structure's order."], "caution": "Some of these results are doubtful; see the notes after them.", "structure": {"cell": {"a": 5.591, "b": 14.865, "c": 7.346}, "sites": [["Y", "8f", 0, 0.1083, 0.4178], ["Rh", "8e", 0.25, 0.4385, 0.25], ["Rh", "8f", 0, 0.1794, 0.0213], ["Ga", "4a", 0, 0, 0], ["Ga", "8e", 0.25, 0.2718, 0.25]], "relaxed_in": "r²SCAN", "starting_structure": "a calculated one from the Open Quantum Materials Database"}, "values": {"sites": {"Y": {"Vzz_1e21_V_per_m2": -3.29, "asymmetry": 0.37}, "Rh1": {"Vzz_1e21_V_per_m2": -9.08, "asymmetry": 0.55}, "Rh2": {"Vzz_1e21_V_per_m2": -5.63, "asymmetry": 0.31}, "Ga1": {"Vzz_1e21_V_per_m2": -7.89, "asymmetry": 0.89, "Vzz_axis": "at 35° to its shortest bond (to Rh)", "isotope": "69Ga", "quadrupole_coupling_size_MHz": 32.6, "highest_NQR_line_MHz": 18.3}, "Ga2": {"Vzz_1e21_V_per_m2": 5.47, "asymmetry": 0.09, "Vzz_axis": "along a", "isotope": "69Ga", "quadrupole_coupling_size_MHz": 22.6, "highest_NQR_line_MHz": 11.3}}}, "ground_state": {"method": "r²SCAN", "program": "dft", "energy_above_hull_meV_per_atom": 0, "magnetic_order": "none"}, "notes_on_the_results": {"notes": ["By Löwdin's projections, Ga1's p orbital along the axis of Vzz holds 0.87 electrons, and the two across it 0.80 each on average; Ga2's p orbital along the axis of Vzz holds 0.68 electrons, and the two across it 0.78 each on average. These counts move charge from anions to cations, so they compare only between sites with like neighbours, and to about 0.03 electron. In our tests an imbalance of under 0.2 electron followed the gradient poorly.", "At Y, Rh1 and Rh2, a coarser mesh of k-points may change the gradient by up to a quarter, or by 0.04 × 10²¹ V/m² where it is small.", "Where the asymmetry is near 1, Vzz's sign and axis say little."]}, "run_times": {"this_property": ["r²SCAN single point with electric field gradients, 2 runs (18 atoms): 14 s (320 k-points) and 21 s (648 k-points) on 16 vCPUs (AMD EPYC).", "r²SCAN single point (18 atoms, 320 k-points): 27 s on 16 vCPUs (AMD EPYC).", "Together these used 17 vCPU-minutes."]}}